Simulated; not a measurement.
{"material": "amorphous La₀.₈Si₀.₂O₀.₉₇N₀.₄₂ on monolayer MoS₂", "family": "amorphous insulators on monolayer channels", "design": {"channel": "MoS2", "host": "La", "guest": "Si", "share": 0.2, "nitrogen": 0.3}, "what": "one periodic stack of amorphous La₀.₈Si₀.₂O₀.₉₇N₀.₄₂ and monolayer MoS₂, with two interfaces", "formula": "La36Mo12H8N20O46S24Si9", "method": "A stack is periodic, with one perfect trigonal prismatic sheet of 12 formula units between the two faces of a film of the insulator. The film was melted and quenched alone by the learned potential PET-MAD, with every mass set to 25 u, and four hydrogens on each face, which extra anions balance (two H₂O in an oxide). Restraints kept it within 21 Å, the anions apart, and each hydrogen on an anion near its face. That potential, with D3's dispersion, laid the sheet on the film and set the stack's height. Then r²SCAN+rVV10 relaxed its atoms for up to about eight steps at Γ, and r²SCAN at one other k-point lined up the sheet and the film's middle by the potentials at their atoms. The insulator's edges are medians over 6 cells of the glass alone, which PET-MAD quenched and r²SCAN relaxed. They are from PBE0 with 1/ε∞ of exact exchange, in one snapshot of PET-MAD's zero-point and 300 K vibrations. The sheet is cut from the 2H crystal, as r²SCAN+rVV10 relaxes that. Its edges are the free sheet's in HSE06, each moved as spin–orbit coupling moves r²SCAN's. The code is our DFT code, but for the crystal, the spin–orbit shifts and the glass's ε∞, which are VASP's.", "check_against_measurements": {"summary": "This method failed its check, against 20 barriers for holes by photoemission on MoS₂ and WS₂ of one or more layers. A change of insulator was 1.31 eV off (root mean square), where 0.5 was allowed and predicting no change gives 1.28. The values were 1.0 eV off, and the worst, one each of TiO₂ and ZnO, 2.5 eV. Three changes of channel on silica were 0.95 eV off, against 0.57. Six conduction edges by internal photoemission were from 0.4 eV too low to 1.4 eV too high. These figures are from before hydrogen was tethered to the anions in the melt. The channel's gap, which the barrier for electrons subtracts, is unchecked, as are the density, the permittivity and the bonds.", "properties": {}}, "caveats": ["The barriers rest on the dipoles of the film's faces, which the potential and the assumed amount of hydrogen set, and the standard errors leave that out. The potential feels no long-range field, and nothing keeps a film unpolarised. So a stack's barriers are for the film's middle, between faces whose own can differ by 2 eV. An insulator that is grown on a sheet may meet it quite differently, and its screening of the sheet's gap isn't included.", "A stack has a gap if r²SCAN gives it over 0.3 eV at its one k-point. The others are averaged in, and the mean is unsound if they are the majority.", "By our own rule, a cell is partly crystallised if its cations' strongest Bragg peak is over half a perfect crystal's. Glassy ones have 0.15 to 0.4 of it, and some lie between.", "The hybrid's gaps of these glasses can miss those of real films by about 2 eV either way. Silica's is 9.9 eV against a measured 8.9 (Afanas'ev and Stesmans, 2000).", "The quick quench leaves defects in some films, such as molecules of water, or silicon with under four anions."], "this_stack": {"electron_barrier_ev": null, "hole_barrier_ev": null, "r2scan_gap_at_one_k_point_ev": 0.057}, "mean_of_all_stacks": {"electron_barrier_ev": null, "hole_barrier_ev": null, "percent_with_a_gap": 6.667}, "partly_crystallised": false, "strongest_bragg_peak_of_the_cations": 0.308, "closest_pair_across_without_hydrogen": {"atoms": "S–O", "angstrom": 3.06}, "hydrogens_on_no_anion": 0, "oxygens_with_two_or_more_hydrogens": 0, "silicons_with_under_four_anions": 0, "quench_ps": 14.7, "structure_from_learned_potential": {"lattice_angstrom": [[11.0, 0.0, 0.0], [-5.5, 9.526, 0.0], [0.0, 0.0, 25.683]], "sites_fractional": [["Mo", 0.1978, 0.6586, 0.0535], ["S", 0.8623, 0.3236, 0.9925], ["S", 0.8637, 0.3273, 0.1141], ["Mo", 0.3637, 0.9942, 0.0551], ["S", 0.0311, 0.6603, 0.9923], ["S", 0.0297, 0.6588, 0.1112], ["Mo", 0.1969, 0.1586, 0.0547], ["S", 0.8637, 0.829, 0.9933], ["S", 0.8636, 0.8237, 0.1147], ["Mo", 0.3634, 0.4933, 0.0538], ["S", 0.0288, 0.1592, 0.9955], ["S", 0.0309, 0.1613, 0.1157], ["Mo", 0.5333, 0.8259, 0.0552], ["S", 0.1957, 0.4915, 0.9928], ["S", 0.1956, 0.4933, 0.1143], ["Mo", 0.5292, 0.3262, 0.0534], ["S", 0.1987, 0.9934, 0.9935], ["S", 0.1949, 0.9908, 0.1152], ["Mo", 0.6961, 0.6604, 0.0532], ["S", 0.3608, 0.325, 0.9935], ["S", 0.3639, 0.3267, 0.1146], ["Mo", 0.8632, 0.9921, 0.0559], ["S", 0.5299, 0.6605, 0.9929], ["S", 0.5314, 0.659, 0.1148], ["Mo", 0.6968, 0.159, 0.0546], ["S", 0.3678, 0.8283, 0.9962], ["S", 0.3651, 0.8264, 0.1144], ["Mo", 0.8612, 0.4909, 0.0524], ["S", 0.5298, 0.1581, 0.9936], ["S", 0.5305, 0.1617, 0.1154], ["Mo", 0.0306, 0.8278, 0.0529], ["S", 0.6955, 0.4939, 0.9925], ["S", 0.6959, 0.4943, 0.1128], ["Mo", 0.0291, 0.3268, 0.0542], ["S", 0.6989, 0.9923, 0.9954], ["S", 0.6972, 0.9933, 0.1161], ["La", 0.8136, 0.2957, 0.7061], ["N", 0.0414, 0.3014, 0.8607], ["La", 0.4534, 0.2346, 0.7347], ["La", 0.5074, 0.825, 0.8402], ["La", 0.5505, 0.6254, 0.3787], ["O", 0.3212, 0.5746, 0.8396], ["N", 0.5257, 0.3435, 0.879], ["O", 0.7008, 0.3753, 0.7774], ["Si", 0.827, 0.1109, 0.6184], ["La", 0.2261, 0.539, 0.2898], ["N", 0.428, 0.5441, 0.4608], ["La", 0.2637, 0.3057, 0.4117], ["O", 0.4297, 0.7538, 0.5453], ["O", 0.2779, 0.9965, 0.5745], ["Si", 0.9745, 0.667, 0.4851], ["O", 0.8222, 0.3053, 0.484], ["O", 0.1412, 0.0959, 0.8879], ["O", 0.7782, 0.6669, 0.7328], ["N", 0.4703, 0.0324, 0.7909], ["Si", 0.3745, 0.8244, 0.3753], ["O", 0.2543, 0.5141, 0.6542], ["La", 0.8459, 0.8441, 0.5639], ["O", 0.0406, 0.0261, 0.7041], ["La", 0.1929, 0.9459, 0.8438], ["O", 0.116, 0.1264, 0.4748], ["O", 0.2332, 0.6658, 0.3741], ["La", 0.5449, 0.1528, 0.381], ["La", 0.1382, 0.2533, 0.6523], ["O", 0.9885, 0.562, 0.3027], ["O", 0.0958, 0.1102, 0.3608], ["La", 0.1696, 0.9394, 0.6539], ["N", 0.1089, 0.2701, 0.7549], ["La", 0.9922, 0.6496, 0.7523], ["O", 0.3514, 0.4931, 0.224], ["O", 0.0834, 0.6524, 0.5233], ["O", 0.0354, 0.3089, 0.2796], ["O", 0.9564, 0.7706, 0.6233], ["N", 0.3949, 0.8881, 0.4368], ["Si", 0.82, 0.7819, 0.308], ["O", 0.7886, 0.4295, 0.2215], ["N", 0.3716, 0.4449, 0.3325], ["O", 0.0556, 0.3811, 0.4322], ["La", 0.6524, 0.5453, 0.8108], ["La", 0.5083, 0.167, 0.6012], ["O", 0.9332, 0.5295, 0.6735], ["Si", 0.6653, 0.9511, 0.3366], ["La", 0.0574, 0.7409, 0.3598], ["La", 0.1133, 0.5575, 0.8698], ["Si", 0.0962, 0.1073, 0.7607], ["O", 0.8017, 0.3274, 0.3828], ["N", 0.7024, 0.7887, 0.8279], ["La", 0.6568, 0.2007, 0.8415], ["La", 0.6327, 0.3797, 0.4876], ["O", 0.1844, 0.4324, 0.5449], ["La", 0.0773, 0.1111, 0.2761], ["N", 0.4756, 0.8043, 0.739], ["La", 0.261, 0.6228, 0.4717], ["N", 0.9273, 0.2936, 0.6226], ["N", 0.6781, 0.6422, 0.2809], ["O", 0.5268, 0.1405, 0.5119], ["La", 0.27, 0.3152, 0.8498], ["O", 0.8135, 0.9664, 0.4925], ["La", 0.2805, 0.0234, 0.4863], ["O", 0.636, 0.3217, 0.6682], ["N", 0.4349, 0.2416, 0.431], ["N", 0.5033, 0.805, 0.345], ["O", 0.2281, 0.8249, 0.7388], ["N", 0.958, 0.0774, 0.5966], ["O", 0.6536, 0.06, 0.2974], ["O", 0.3165, 0.1945, 0.6567], ["N", 0.2251, 0.7505, 0.2373], ["La", 0.8305, 0.3116, 0.2909], ["Si", 0.9095, 0.3847, 0.4317], ["La", 0.923, 0.9685, 0.4174], ["O", 0.446, 0.4427, 0.7689], ["O", 0.0462, 0.8183, 0.4541], ["La", 0.4384, 0.5375, 0.5558], ["La", 0.9879, 0.2219, 0.5188], ["O", 0.3302, 0.9262, 0.3403], ["La", 0.9015, 0.054, 0.8795], ["La", 0.0778, 0.5293, 0.6059], ["N", 0.984, 0.8433, 0.2851], ["N", 0.2467, 0.1281, 0.784], ["La", 0.601, 0.9718, 0.4949], ["La", 0.5231, 0.8391, 0.6325], ["O", 0.7902, 0.9186, 0.3136], ["La", 0.3051, 0.55, 0.744], ["N", 0.6748, 0.0443, 0.5832], ["O", 0.8202, 0.7369, 0.3704], ["O", 0.7263, 0.0184, 0.3942], ["O", 0.4325, 0.0001, 0.6815], ["La", 0.4765, 0.3875, 0.265], ["Si", 0.0057, 0.3086, 0.7958], ["La", 0.7363, 0.564, 0.6462], ["O", 0.0166, 0.704, 0.8391], ["O", 0.9482, 0.5546, 0.4356], ["O", 0.6769, 0.0282, 0.8803], ["La", 0.7778, 0.882, 0.7348], ["O", 0.8264, 0.6301, 0.5106], ["O", 0.8372, 0.1915, 0.7872], ["O", 0.5589, 0.4001, 0.5667], ["O", 0.5512, 0.2373, 0.3015], ["N", 0.0451, 0.4761, 0.7792], ["N", 0.6375, 0.7099, 0.6152], ["O", 0.9637, 0.9971, 0.7977], ["La", 0.3896, 0.0063, 0.255], ["Si", 0.4071, 0.916, 0.739], ["La", 0.9785, 0.6744, 0.227], ["O", 0.7678, 0.0479, 0.6785], ["O", 0.2978, 0.8134, 0.8828], ["O", 0.2891, 0.1406, 0.2495], ["H", 0.3436, 0.5071, 0.1875], ["H", 0.264, 0.7385, 0.2025], ["H", 0.6374, 0.675, 0.2519], ["H", 0.7603, 0.3889, 0.1874], ["H", 0.3184, 0.8313, 0.9197], ["H", 0.459, 0.2565, 0.9003], ["H", 0.5796, 0.4104, 0.9092], ["H", 0.8008, 0.8036, 0.8352]]}, "structure_after_r2scan": {"lattice_angstrom": [[11.0, 0.0, 0.0], [-5.5, 9.526, 0.0], [0.0, 0.0, 25.683]], "sites_fractional": [["Mo", 0.2643, 0.7166, 0.0556], ["S", 0.9308, 0.382, 0.9943], ["S", 0.9327, 0.3838, 0.1163], ["Mo", 0.4305, 0.0492, 0.0563], ["S", 0.0972, 0.715, 0.9942], ["S", 0.0982, 0.7168, 0.1154], ["Mo", 0.2641, 0.2142, 0.0558], ["S", 0.9302, 0.8833, 0.9946], ["S", 0.9314, 0.8811, 0.1164], ["Mo", 0.4316, 0.5499, 0.0558], ["S", 0.098, 0.2155, 0.9952], ["S", 0.0991, 0.2167, 0.1171], ["Mo", 0.5991, 0.882, 0.0567], ["S", 0.2639, 0.5492, 0.9946], ["S", 0.2631, 0.5496, 0.1154], ["Mo", 0.5971, 0.382, 0.0554], ["S", 0.2658, 0.0491, 0.9944], ["S", 0.2626, 0.0469, 0.1166], ["Mo", 0.7635, 0.716, 0.0553], ["S", 0.4292, 0.3824, 0.9956], ["S", 0.4315, 0.3817, 0.1164], ["Mo", 0.9325, 0.0499, 0.0566], ["S", 0.5972, 0.7164, 0.9947], ["S", 0.5981, 0.7147, 0.117], ["Mo", 0.7657, 0.2162, 0.0561], ["S", 0.4342, 0.8843, 0.9965], ["S", 0.4307, 0.8824, 0.1173], ["Mo", 0.9307, 0.5491, 0.0548], ["S", 0.5982, 0.2149, 0.9952], ["S", 0.5977, 0.2159, 0.1165], ["Mo", 0.0979, 0.8826, 0.0547], ["S", 0.7631, 0.5487, 0.9943], ["S", 0.7639, 0.55, 0.1157], ["Mo", 0.097, 0.3818, 0.0555], ["S", 0.7658, 0.049, 0.9965], ["S", 0.7657, 0.0499, 0.1174], ["La", 0.7959, 0.2853, 0.7054], ["N", 0.0165, 0.2778, 0.8619], ["La", 0.4317, 0.2162, 0.7346], ["La", 0.487, 0.8091, 0.8408], ["La", 0.5351, 0.6111, 0.3802], ["O", 0.3003, 0.5578, 0.8404], ["N", 0.5074, 0.3271, 0.8789], ["O", 0.6855, 0.3657, 0.7778], ["Si", 0.796, 0.0926, 0.6182], ["La", 0.2018, 0.5069, 0.29], ["N", 0.4075, 0.539, 0.4613], ["La", 0.2393, 0.29, 0.4108], ["O", 0.385, 0.7291, 0.5508], ["O", 0.2511, 0.9864, 0.5754], ["Si", 0.9582, 0.6655, 0.4824], ["O", 0.8186, 0.3271, 0.4904], ["O", 0.1271, 0.0753, 0.8918], ["O", 0.7565, 0.6579, 0.7328], ["N", 0.4479, 0.015, 0.7935], ["Si", 0.3653, 0.8093, 0.3746], ["O", 0.2321, 0.4982, 0.6529], ["La", 0.8169, 0.8303, 0.5586], ["O", 0.0182, 0.0094, 0.7047], ["La", 0.1787, 0.9271, 0.8436], ["O", 0.0825, 0.1108, 0.4726], ["O", 0.2303, 0.6477, 0.3709], ["La", 0.5145, 0.1305, 0.3853], ["La", 0.1155, 0.2353, 0.6516], ["O", 0.9798, 0.5382, 0.3028], ["O", 0.0885, 0.0804, 0.359], ["La", 0.1412, 0.9174, 0.6531], ["N", 0.0869, 0.2523, 0.7556], ["La", 0.9656, 0.6293, 0.7549], ["O", 0.3296, 0.4577, 0.2243], ["O", 0.0674, 0.6601, 0.5234], ["O", 0.0145, 0.2775, 0.2802], ["O", 0.927, 0.759, 0.619], ["N", 0.364, 0.8699, 0.4359], ["Si", 0.8047, 0.7592, 0.3036], ["O", 0.7721, 0.3867, 0.2239], ["N", 0.3558, 0.4295, 0.3341], ["O", 0.0209, 0.3583, 0.4275], ["La", 0.629, 0.532, 0.8095], ["La", 0.4834, 0.1525, 0.6009], ["O", 0.9197, 0.5213, 0.6727], ["Si", 0.6579, 0.9449, 0.3233], ["La", 0.0515, 0.7358, 0.3573], ["La", 0.0937, 0.5381, 0.8708], ["Si", 0.0765, 0.0905, 0.7613], ["O", 0.7632, 0.3294, 0.3909], ["N", 0.6847, 0.7788, 0.8317], ["La", 0.6411, 0.187, 0.841], ["La", 0.6092, 0.3657, 0.4872], ["O", 0.1534, 0.4169, 0.5418], ["La", 0.0655, 0.0867, 0.274], ["N", 0.4506, 0.7862, 0.7406], ["La", 0.2265, 0.604, 0.4689], ["N", 0.9011, 0.2747, 0.62], ["N", 0.6627, 0.6177, 0.2774], ["O", 0.5042, 0.1241, 0.5103], ["La", 0.2489, 0.2947, 0.8493], ["O", 0.7749, 0.9564, 0.4853], ["La", 0.2495, 0.0092, 0.4863], ["O", 0.616, 0.3069, 0.6686], ["N", 0.406, 0.2254, 0.4316], ["N", 0.511, 0.8097, 0.351], ["O", 0.2032, 0.8079, 0.7441], ["N", 0.9264, 0.0605, 0.5953], ["O", 0.6258, 0.0178, 0.274], ["O", 0.2904, 0.1771, 0.6581], ["N", 0.2127, 0.7222, 0.2289], ["La", 0.8087, 0.2766, 0.3007], ["Si", 0.8885, 0.3843, 0.4334], ["La", 0.8978, 0.9603, 0.4114], ["O", 0.4229, 0.4253, 0.7692], ["O", 0.0234, 0.8154, 0.4509], ["La", 0.4091, 0.5192, 0.5552], ["La", 0.9542, 0.2058, 0.5158], ["O", 0.3192, 0.9057, 0.3367], ["La", 0.878, 0.0312, 0.8807], ["La", 0.0593, 0.5189, 0.6022], ["N", 0.9681, 0.8121, 0.28], ["N", 0.2269, 0.1124, 0.7855], ["La", 0.5531, 0.9343, 0.5009], ["La", 0.4929, 0.8148, 0.6361], ["O", 0.7777, 0.8981, 0.3053], ["La", 0.277, 0.5308, 0.7443], ["N", 0.6401, 0.0229, 0.5858], ["O", 0.808, 0.7262, 0.3671], ["O", 0.7462, 0.0658, 0.3672], ["O", 0.4023, 0.9799, 0.6837], ["La", 0.4623, 0.3649, 0.2689], ["Si", 0.9821, 0.2874, 0.7968], ["La", 0.7149, 0.5533, 0.6446], ["O", 0.9997, 0.6838, 0.8423], ["O", 0.9557, 0.5602, 0.4337], ["O", 0.6556, 0.0135, 0.8848], ["La", 0.7589, 0.8744, 0.7364], ["O", 0.8041, 0.6196, 0.5043], ["O", 0.814, 0.1698, 0.7867], ["O", 0.5366, 0.3862, 0.5672], ["O", 0.5373, 0.2088, 0.3026], ["N", 0.0213, 0.4557, 0.781], ["N", 0.6146, 0.696, 0.6114], ["O", 0.9469, 0.9798, 0.7994], ["La", 0.3889, 0.9901, 0.2527], ["Si", 0.3821, 0.8981, 0.7414], ["La", 0.9598, 0.6332, 0.2266], ["O", 0.7462, 0.036, 0.6793], ["O", 0.2803, 0.7937, 0.889], ["O", 0.2816, 0.1249, 0.2461], ["H", 0.3097, 0.4607, 0.1881], ["H", 0.2819, 0.713, 0.2042], ["H", 0.6174, 0.6504, 0.25], ["H", 0.7176, 0.3304, 0.1949], ["H", 0.3173, 0.8238, 0.9236], ["H", 0.4412, 0.2399, 0.9003], ["H", 0.5624, 0.3955, 0.9084], ["H", 0.782, 0.7874, 0.8345]]}, "definitions": "The barrier for holes is the channel's valence edge less the insulator's, and that for electrons is the insulator's conduction edge less the channel's. By our own rule, the glass's valence edge passes over one filled level for every 20 anions, which in oxides usually puts it 0.2 to 0.7 eV under the highest, and with nitrogen can put it further. Its conduction edge passes over up to as many empty levels that are spread over fewer than ten atoms.", "notes_on_the_results": {"why_null": "Most of this design's stacks have no gap, so charge can cross their interfaces and pin the line-up. The mean barriers are left null, as are those of each stack with no gap."}, "run_times": ["r²SCAN and HSE06 on the channel in our DFT code, 2 runs (3 to 12 atoms): 8 to 30 s each on 16 vCPUs (AMD EPYC, Intel Xeon).", "melt, quench and vibrations of the glass with PET-MAD, 6 runs (98 atoms): 1,778 to 2,466 s each on 4 vCPUs (AMD EPYC).", "r²SCAN relaxation of the glass in our DFT code, 6 runs (98 atoms): 191 to 949 s each on 16 vCPUs (AMD EPYC, Intel Xeon).", "levels of the glass in our DFT code, once with HSE06 and twice with dielectric-dependent PBE0, 6 runs (98 atoms): 305 to 619 s each on 16 vCPUs (AMD EPYC, Intel Xeon).", "melt and quench of the film with PET-MAD, 16 runs (119 atoms): 1,715 to 2,528 s each on 4 vCPUs (AMD EPYC).", "relaxation of the sheet on the film with PET-MAD and D3, 16 runs (155 atoms): 353 to 693 s each on 4 vCPUs (AMD EPYC).", "r²SCAN+rVV10 relaxation of the stack in our DFT code, 15 runs (155 atoms): 92 to 484 s each on 16 vCPUs (AMD EPYC, Intel Xeon).", "r²SCAN+rVV10 relaxation of the stack in our DFT code, with no result as it stopped with an error, 2 runs: 396 to 508 s each on 16 vCPUs (AMD EPYC)."]}